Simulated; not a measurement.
{"material": "amorphous Ba₀.₆Al₀.₄O₀.₇₃N₀.₃₁ on GaN", "family": "amorphous insulators on GaN and silicon carbide", "design": {"channel": "GaN", "host": "Ba", "guest": "Al", "share": 0.4, "nitrogen": 0.3}, "what": "one cell of amorphous Ba₀.₆Al₀.₄O₀.₇₃N₀.₃₁", "formula": "Al20Ba30N16O36", "method": "Quenched from the melt with the learned potential PET-MAD, which also gave the vibrations, and relaxed with its cell in r²SCAN (our DFT code). The gap with vibrations is from one snapshot, so its difference from the gap at rest is noisy. A gap is at Γ. It passes over one filled level for every 20 anions, and up to as many empty ones that are spread over fewer than ten atoms. The optical permittivity is from r²SCAN in VASP.", "check_against_measurements": {"summary": "Barriers for holes were compared with 18 photoemission values from three groups, mostly of simple oxides on GaN. A change of insulator within one group's values was 0.63 eV off, against 1.03 eV for predicting no change, but among the metal oxides alone it was hardly better than predicting no change. Barriers for electrons failed the same check (1.6 eV off, no better than no change), and oxynitrides, the interface's own dipole and the other properties are unchecked.", "properties": {"barrier for holes": {"bar": "missed, with an error in a change of 0.63 eV, where 0.5 was allowed and predicting no change gives 1.03", "least_change_taken_as_resolved": "0.65 eV"}}, "failed": {"barrier for electrons": "an error in a change of 1.63 eV, against a bar of 0.50 and 1.60 for predicting no change"}}, "known_limit": "Against 12 measured cases on GaN and SiC, ten of this method's conduction edges were within about 0.8 eV, as often high as low. MgO's was about 3 eV too low, and that of an oxide of Al and Ti 1.5 eV too high. So a change in the barrier for electrons between insulators was no better than predicting none.", "caveats": ["By our own rule, a cell is partly crystallised if its cations' strongest Bragg peak is over half a perfect crystal's. Glassy ones have 0.15 to 0.4 of it, and some lie between.", "The hybrid's gaps of these glasses can miss those of real films by about 2 eV either way. Silica's is 9.9 eV against a measured 8.9 (Afanas'ev and Stesmans, 2000), and MgO's barriers on GaN are 2.3 eV for holes and 0.1 for electrons, against a measured 1.2 and 2.8 (Supardan and colleagues, 2019)."], "quench_ps": 13.8, "partly_crystallised": false, "gap_ev": {"r2scan": 1.218, "hse06": 1.835, "dielectric_dependent_pbe0": 2.646, "dielectric_dependent_pbe0_with_vibrations": 2.764}, "cations": {"Al": {"anions_around": 4.0, "median_bond_angstrom": 1.829}, "Ba": {"anions_around": 4.8, "median_bond_angstrom": 2.698}}, "largest_force_left_ev_angstrom": 0.04, "structure_from_learned_potential": {"lattice_angstrom": [[12.589, 0.0, 0.0], [0.0, 12.589, 0.0], [0.0, 0.0, 12.589]], "sites_fractional": [["N", 0.6077, 0.1078, 0.8583], ["Al", 0.5377, 0.0987, 0.4045], ["Al", 0.2015, 0.9173, 0.201], ["Ba", 0.6312, 0.3231, 0.5142], ["Al", 0.5779, 0.9324, 0.2997], ["Ba", 0.0848, 0.6703, 0.4627], ["O", 0.9288, 0.4988, 0.1482], ["Al", 0.1314, 0.3212, 0.9996], ["O", 0.1681, 0.2023, 0.4992], ["Ba", 0.1137, 0.4884, 0.7579], ["Ba", 0.924, 0.9338, 0.9356], ["O", 0.629, 0.9794, 0.4313], ["O", 0.962, 0.6736, 0.7675], ["O", 0.694, 0.5778, 0.2396], ["Ba", 0.3577, 0.8337, 0.3637], ["Al", 0.8901, 0.3797, 0.8675], ["O", 0.0001, 0.0343, 0.7588], ["N", 0.7326, 0.9242, 0.752], ["Al", 0.734, 0.0278, 0.0994], ["N", 0.6613, 0.5094, 0.7768], ["Ba", 0.5565, 0.602, 0.3971], ["Al", 0.6663, 0.2158, 0.9491], ["O", 0.9929, 0.349, 0.965], ["Ba", 0.362, 0.2728, 0.5816], ["N", 0.5532, 0.3177, 0.9101], ["O", 0.3105, 0.596, 0.0034], ["Ba", 0.4444, 0.4962, 0.8659], ["O", 0.0838, 0.5662, 0.2984], ["O", 0.5396, 0.681, 0.673], ["O", 0.5399, 0.3349, 0.1611], ["Ba", 0.3878, 0.2734, 0.0303], ["Ba", 0.664, 0.7124, 0.8412], ["Ba", 0.0795, 0.0127, 0.4638], ["N", 0.4649, 0.4236, 0.3844], ["O", 0.4859, 0.122, 0.1262], ["O", 0.9022, 0.7414, 0.9855], ["O", 0.8777, 0.0287, 0.1073], ["Ba", 0.8272, 0.4957, 0.3516], ["N", 0.7064, 0.1742, 0.0854], ["Al", 0.4869, 0.3162, 0.2953], ["Ba", 0.8265, 0.1683, 0.7124], ["O", 0.3913, 0.1883, 0.7641], ["N", 0.4539, 0.0146, 0.3207], ["O", 0.8272, 0.2472, 0.528], ["O", 0.9465, 0.3772, 0.7399], ["Ba", 0.2101, 0.7756, 0.9604], ["Al", 0.9652, 0.9706, 0.2016], ["O", 0.1331, 0.1818, 0.024], ["Ba", 0.157, 0.2114, 0.2854], ["Ba", 0.1783, 0.1217, 0.7965], ["Al", 0.0434, 0.4497, 0.2285], ["O", 0.8956, 0.9523, 0.4959], ["Ba", 0.7949, 0.8154, 0.4048], ["Ba", 0.4408, 0.6394, 0.1526], ["N", 0.2682, 0.0442, 0.167], ["Al", 0.9547, 0.644, 0.9027], ["O", 0.9944, 0.075, 0.2879], ["O", 0.2124, 0.9859, 0.9355], ["Ba", 0.84, 0.5436, 0.6533], ["Ba", 0.7217, 0.7584, 0.1339], ["N", 0.596, 0.2089, 0.3248], ["N", 0.9972, 0.3419, 0.3104], ["N", 0.2264, 0.39, 0.9124], ["N", 0.6949, 0.9292, 0.9981], ["Ba", 0.9112, 0.2316, 0.1272], ["Al", 0.5971, 0.2005, 0.1763], ["O", 0.5022, 0.1392, 0.5317], ["O", 0.2692, 0.808, 0.1434], ["Al", 0.5818, 0.545, 0.6587], ["Ba", 0.8037, 0.1111, 0.3842], ["Al", 0.1787, 0.0511, 0.0527], ["Al", 0.6779, 0.9855, 0.8687], ["Ba", 0.6834, 0.4689, 0.0676], ["Al", 0.5231, 0.2125, 0.8], ["Al", 0.3875, 0.1034, 0.2299], ["Al", 0.2018, 0.5091, 0.0033], ["O", 0.6858, 0.9793, 0.2218], ["O", 0.0835, 0.9486, 0.1158], ["N", 0.5389, 0.8004, 0.2524], ["Ba", 0.2696, 0.4677, 0.3756], ["Al", 0.9935, 0.4846, 0.0255], ["O", 0.8869, 0.5146, 0.9227], ["N", 0.7726, 0.3014, 0.8834], ["Ba", 0.9109, 0.8724, 0.6756], ["N", 0.1339, 0.4218, 0.1115], ["N", 0.0805, 0.5934, 0.9684], ["O", 0.8921, 0.6478, 0.4729], ["O", 0.4561, 0.4755, 0.6561], ["Al", 0.6585, 0.3689, 0.8097], ["Ba", 0.3467, 0.6298, 0.6115], ["O", 0.1667, 0.5139, 0.5653], ["O", 0.1602, 0.8815, 0.3283], ["O", 0.3421, 0.646, 0.4215], ["Ba", 0.4754, 0.9377, 0.0635], ["O", 0.6669, 0.5254, 0.5463], ["O", 0.3643, 0.2398, 0.2671], ["Ba", 0.0317, 0.7083, 0.1677], ["Ba", 0.0177, 0.3293, 0.5178], ["Ba", 0.5677, 0.9772, 0.6356], ["O", 0.9122, 0.8492, 0.2427], ["O", 0.6136, 0.2765, 0.7077], ["O", 0.5763, 0.635, 0.009]]}, "structure_after_r2scan": {"lattice_angstrom": [[12.663, -0.546, -0.231], [-0.546, 12.108, 0.2], [-0.231, 0.2, 13.055]], "sites_fractional": [["N", 0.5758, 0.094, 0.8786], ["Al", 0.539, 0.0775, 0.3976], ["Al", 0.1774, 0.9193, 0.2103], ["Ba", 0.6277, 0.3202, 0.5219], ["Al", 0.5707, 0.9133, 0.2892], ["Ba", 0.0928, 0.6749, 0.4486], ["O", 0.9408, 0.498, 0.1438], ["Al", 0.1228, 0.3227, 0.0039], ["O", 0.1803, 0.21, 0.4847], ["Ba", 0.114, 0.4958, 0.7594], ["Ba", 0.9283, 0.9673, 0.9432], ["O", 0.6338, 0.9619, 0.413], ["O", 0.9733, 0.6708, 0.7601], ["O", 0.7052, 0.5725, 0.231], ["Ba", 0.3413, 0.7878, 0.3071], ["Al", 0.8848, 0.3808, 0.8723], ["O", 0.9942, 0.0655, 0.7565], ["N", 0.737, 0.952, 0.7546], ["Al", 0.731, 0.0393, 0.0964], ["N", 0.6641, 0.5159, 0.7742], ["Ba", 0.5577, 0.6025, 0.4015], ["Al", 0.6527, 0.2158, 0.951], ["O", 0.9852, 0.3469, 0.9694], ["Ba", 0.3709, 0.2365, 0.572], ["N", 0.5447, 0.3152, 0.9082], ["O", 0.3282, 0.6013, 0.0068], ["Ba", 0.4507, 0.5015, 0.8647], ["O", 0.115, 0.5836, 0.2862], ["O", 0.5611, 0.7097, 0.6715], ["O", 0.5403, 0.342, 0.1682], ["Ba", 0.3844, 0.274, 0.0399], ["Ba", 0.7013, 0.7139, 0.8544], ["Ba", 0.0827, 0.0111, 0.4647], ["N", 0.4677, 0.4105, 0.3903], ["O", 0.4809, 0.1208, 0.128], ["O", 0.9158, 0.7572, 0.9562], ["O", 0.8689, 0.0415, 0.1213], ["Ba", 0.8272, 0.4723, 0.3424], ["N", 0.7, 0.1891, 0.0868], ["Al", 0.4908, 0.3084, 0.2993], ["Ba", 0.8286, 0.18, 0.7082], ["O", 0.3727, 0.1749, 0.7622], ["N", 0.4496, 0.9884, 0.3132], ["O", 0.8244, 0.2706, 0.518], ["O", 0.9412, 0.3805, 0.7511], ["Ba", 0.2254, 0.7845, 0.9662], ["Al", 0.95, 0.977, 0.2126], ["O", 0.1166, 0.1825, 0.0394], ["Ba", 0.1651, 0.2146, 0.2778], ["Ba", 0.1747, 0.1527, 0.8137], ["Al", 0.0607, 0.4628, 0.2259], ["O", 0.8943, 0.9441, 0.5081], ["Ba", 0.799, 0.7923, 0.4119], ["Ba", 0.4811, 0.5849, 0.1498], ["N", 0.2598, 0.0413, 0.1641], ["Al", 0.9689, 0.6507, 0.8932], ["O", 0.9863, 0.0782, 0.302], ["O", 0.1715, 0.9907, 0.9429], ["Ba", 0.8451, 0.538, 0.6436], ["Ba", 0.7175, 0.7661, 0.139], ["N", 0.5982, 0.2034, 0.3236], ["N", 0.0135, 0.3515, 0.3129], ["N", 0.2212, 0.3893, 0.9177], ["N", 0.705, 0.9406, 0.991], ["Ba", 0.9141, 0.2474, 0.1464], ["Al", 0.596, 0.2034, 0.1791], ["O", 0.5113, 0.1098, 0.5226], ["O", 0.2069, 0.8005, 0.1463], ["Al", 0.5864, 0.5648, 0.6619], ["Ba", 0.8027, 0.1087, 0.3933], ["Al", 0.1613, 0.0504, 0.0604], ["Al", 0.674, 0.9965, 0.865], ["Ba", 0.7071, 0.4618, 0.06], ["Al", 0.5045, 0.2009, 0.8058], ["Al", 0.3864, 0.086, 0.2275], ["Al", 0.2101, 0.5151, 0.002], ["O", 0.662, 0.9784, 0.2009], ["O", 0.0605, 0.9585, 0.133], ["N", 0.5386, 0.772, 0.2444], ["Ba", 0.2742, 0.4607, 0.4055], ["Al", 0.0026, 0.4876, 0.0247], ["O", 0.8909, 0.5188, 0.9274], ["N", 0.7602, 0.2989, 0.8775], ["Ba", 0.9138, 0.8869, 0.6916], ["N", 0.1334, 0.428, 0.1073], ["N", 0.092, 0.6012, 0.9613], ["O", 0.9018, 0.6238, 0.4598], ["O", 0.4532, 0.4986, 0.6605], ["Al", 0.6489, 0.3688, 0.8069], ["Ba", 0.3504, 0.6497, 0.6233], ["O", 0.165, 0.5215, 0.5702], ["O", 0.1525, 0.8832, 0.3378], ["O", 0.3601, 0.6471, 0.445], ["Ba", 0.4971, 0.9489, 0.0409], ["O", 0.6633, 0.5435, 0.5536], ["O", 0.37, 0.2232, 0.2681], ["Ba", 0.0116, 0.716, 0.1582], ["Ba", 0.0289, 0.3339, 0.5085], ["Ba", 0.5857, 0.9262, 0.6156], ["O", 0.8941, 0.8464, 0.2504], ["O", 0.5913, 0.2714, 0.7118], ["O", 0.5967, 0.621, 0.0012]]}, "run_times": ["r²SCAN and HSE06 on the channel's crystal in our DFT code (4 atoms): 11 s on 16 vCPUs (Intel Xeon).", "melt, quench and vibrations of the glass with PET-MAD, 6 runs (102 atoms): 1,482 to 1,594 s each on 4 vCPUs (AMD EPYC).", "r²SCAN relaxation of the glass in our DFT code, 6 runs (102 atoms): 341 to 949 s each on 16 vCPUs (Intel Xeon).", "levels of the glass in our DFT code, once with HSE06 and twice with dielectric-dependent PBE0, 6 runs (102 atoms): 366 to 526 s each on 16 vCPUs (Intel Xeon).", "melt and quench of the insulator on the channel with PET-MAD, 10 runs (288 atoms): 949 to 1,962 s each on 16 vCPUs (AMD EPYC, Intel Xeon).", "r²SCAN relaxation of the stack in our DFT code, 10 runs (378 atoms): 636 to 1,596 s each on 16 vCPUs (Intel Xeon)."]}